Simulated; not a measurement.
{"formula": "Al4TiO8", "space_group": "C2/m", "property": "point defect", "of": {"defect": "O vacancy", "site": ["O", "4i", 0.3564, 0, 0.5435]}, "method": {"name": "DD-RSH-CAM supercell at one k-point, with the atoms held where r²SCAN left them after a search in PBEsol, and corrected for its size", "program": "Our DFT code for the hybrid's energies, with VASP 6.6.1 for the search and the defect's orbitals, our DFT code for the band gap and the permittivities, and pydefect 0.10.1 for the correction", "known_error": "Seven anion vacancies' levels were 0.2 eV from measured ones on average. Those checks against measurement, and any on this hybrid's levels in the notes, took its energies from VASP, and weren't repeated with our DFT code's, which are used here."}, "notes": ["Only the nearest neighbours are listed, so longer bonds may be left out.", "The remaining notes are on the crystal's structure and ground state.", "The gap in r²SCAN is typically 20 to 30% too narrow, by our tests."], "caution": "Some of these results are doubtful; see the notes after them.", "structure": {"cell": {"a": 11.724, "b": 2.935, "c": 9.248, "beta": 123.82}, "sites": [["Al", "4i", 0.238, 0, 0.6323], ["Al", "4i", 0.4631, 0, 0.2892], ["Ti", "2a", 0, 0, 0], ["O", "4i", 0.1047, 0, 0.6846], ["O", "4i", 0.1702, 0, 0.2259], ["O", "4i", 0.3564, 0, 0.5435], ["O", "4i", 0.439, 0, 0.0834]], "relaxed_in": "r²SCAN", "starting_structure": "a calculated one, made by putting other elements into a structure from the Materials Project or the Crystallography Open Database and relaxing it with the learned potential PET-OMat"}, "values": {"host_band_gap_eV": 6.19, "stable_charges": [2, 1, 0], "further_charges_may_be_stable": true, "transition_levels": [{"charges": "+2/+1", "above_valence_band_eV": 4.68, "below_conduction_band_eV": 1.51}, {"charges": "+1/0", "above_valence_band_eV": null, "below_conduction_band_eV": null}]}, "ground_state": {"method": "r²SCAN", "program": "our DFT code", "energy_above_hull_meV_per_atom": 21, "magnetic_order": "none"}, "notes_on_the_results": {"notes": ["Charges from +2 to 0 were calculated, in a supercell of 104 atoms whose images lie 11.0 Å apart. There, at one mean-value k-point, away from Γ, VASP relaxed ten defect structures with PBEsol, and then, with r²SCAN, the best at each charge that the defect held. A relaxation stops, often at its first step in the second functional, once it is predicted to gain under 4 meV more in the first or 8 meV in the second, and that gain is counted. One that runs out of steps may have up to 50 meV left. The size correction (after Kumagai and Oba) uses a static permittivity of 8 to 43 by axis. Of three sites it is on the one that is lowest at a charge of +2, by 0.14 and 0.92 eV in PBEsol. Its other charges were started only there, and on another site its levels may differ. Of the four sites that O has, only three were calculated.", "VASP then ran DD-RSH-CAM on four of the defect's structures and on the perfect cell, with the atoms held. Those are the states that were stable in r²SCAN or might become so, and the hybrid hasn't tested any other charge. The valence-band top is the perfect cell's highest level, moved by r²SCAN's step from its k-point to the true top, and the gap of 6.2 eV is DD-RSH-CAM's by our DFT code. DD-RSH-CAM's share of exact exchange falls from 100% at short range to 29% at long range, which is the inverse of the crystal's electronic permittivity, and is half way between at 0.3 Å. Where a band edge is made of d levels whose shell isn't full, DD-RSH-CAM's gap can be far too wide: by 1 to 3 eV in the monoxides from MnO to NiO (Liu et al., 2020, J. Phys.: Condens. Matter 32, 015502). In our tests it is 0.7 eV too wide in TiO₂, whose shell is empty, and in LiCoO₂, whose cobalt has no moment, it is 6.5 eV where HSE06 gives 4.2. Our DFT code then ran each of VASP's DD-RSH-CAM supercells again, with its own PAW files, starting from VASP's spins, and sought no other spin. The hybrid's energies and forces, the potentials for its size corrections and the perfect cell's levels are all our DFT code's. VASP's runs give only the shapes and heights of the defect's orbitals, which decide whether a state counts, and the atoms' shares of the spin.", "As the Fermi level rises through the gap, the defect's charge goes from +2 to +1, then 0. (+2/+1) lies 4.68 eV above the valence-band top and 1.51 eV below the conduction-band bottom. (+1/0) isn't settled: at a charge of 0, a further electron may well be held like the one before it, but this method can't show by how much. It isn't known whether the defect can turn negative.", "Counting from the valence-band top, the study from r²SCAN's energies, in HSE06's gap of 4.2 eV, has (+2/+1) at 3.20 eV; (+1/0) not settled. That puts (+2/+1) 0.98 eV below HSE06's conduction-band bottom. That study's energy at a charge of +1 isn't plain r²SCAN's, whose self-interaction tends to spread a carrier. The trapped electron's energy is taken from its orbital, as calculated in the same structure without that carrier.", "At a charge of +2, one Al atom nearby moves 1.2 Å away from the site, and then has 4 O at 1.76 to 1.87 Å. At a charge of +1, with one unpaired electron and 81% of the atoms' spin on one Ti, one Al atom nearby moves 1.2 Å away from the site, and then has 4 O at 1.73 to 1.86 Å.", "At a charge of +1, DD-RSH-CAM leaves a force of 1.2 eV/Å, net of any in the perfect cell, on an atom, so that state might gain up to some tenths of an eV by relaxing. With self-interaction taken out, the study in r²SCAN traps an electron 0.98 eV from the conduction-band bottom, at a charge of +1. Methods can differ by half an eV or more on such a carrier, even on one structure.", "These further numbers aren't settled. By DD-RSH-CAM's own states, at +2, +1 and 0, (+1/0) lies 0.18 eV inside the conduction band."]}, "run_times": {"this_property": ["Our DFT code, r²SCAN DFPT permittivity and Born charges with their ground state (13 atoms, 108 k-points, further k-points of its own for the field's response): 21 s on 4 vCPUs (Intel Xeon 6975P-C).", "Our DFT code, RPA@r²SCAN dielectric matrix at one q-point with its ground state (13 atoms, 5 k-points, 1,186 empty bands, 150 eV screening cutoff): 17 s on 16 vCPUs (AMD EPYC).", "Our DFT code, DD-RSH-CAM single point (13 atoms, 108 k-points): 50 s on 16 vCPUs (AMD EPYC).", "Our DFT code, DD-RSH-CAM's screened stand-in single point with band energies (13 atoms, 108 k-points, bands at 3 k-points): 68 s on 16 vCPUs (AMD EPYC).", "Our DFT code, r²SCAN single point (13 atoms, 80 k-points): 6 s on 4 vCPUs (Intel Xeon 6975P-C).", "Our DFT code, HSE06 single point with band energies (13 atoms, 108 k-points, bands at 3 k-points): 63 s on 16 vCPUs (AMD EPYC).", "Our DFT code, r²SCAN single point with band energies (13 atoms, 144 k-points, bands at 4 k-points): 9 s on 4 vCPUs (AMD EPYC).", "Our DFT code, r²SCAN DFPT Γ-point phonons, permittivity and Born charges with their ground state (13 atoms, 108 k-points, further k-points of its own for the field's response): 40 s on 4 vCPUs (Intel Xeon 6975P-C).", "pydefect, finite-size charge corrections, 17 runs: 2 to 5 s each on 4 vCPUs, summing to 47 s.", "pydefect, finite-size charge corrections, 3 runs: 2 to 4 s each on 16 vCPUs (AMD EPYC), summing to 9 s.", "Our DFT code, DD-RSH-CAM single point of a supercell, 5 runs (1 k-point): from 4.3 min (103 atoms) to 11 min (103 atoms, spin-polarised) on 4 vCPUs (Intel Xeon), summing to 34 min.", "Its runs, timed or not, include those on the perfect crystal, and the semilocal search for the defect's structures."]}}